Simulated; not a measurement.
{"material": "amorphous SiO₂/largely crystalline HfO₂ with an oxide layer of 75% Ga and 25% Tl", "family": "dipole layers between amorphous silica and largely crystalline hafnia", "design": {"dopant": "Tl", "codopant": "Ga", "share": 75}, "added_cations_1e14_per_cm2": {"Ga": 5.44, "Tl": 1.81}, "method": "Learned potentials made this structure. NEP89 quenched the two films, and PET-MAD relaxed them, and then, with every mass set to 25 u, melted the middle of the stack at 5000 K, held it at 3200 K for 4.5 ps, cooled it to 1400 K in 9 ps and then to 100 K, and relaxed it. r²SCAN at 500 eV (PAW, Γ point, dipole correction) then relaxed it for up to 12 steps, towards 0.12 eV/Å. Atoms tagged 0 stayed where the potentials put them, and those tagged 2 moved as one body. The undoped stacks' and crystalline oxides' values were calculated beforehand in the DFT code, with the same PAW files. A threshold shift is the vacuum step of a blank, which is the same stack with a layer of HfO₂, less this stack's.", "check_against_measurements": "This method missed its check: for six elements, differences between mean shifts were 0.32 V off, where 0.25 was allowed and predicting no change gives 0.44. That supports a large change's direction, and not its size. The other quantities are unchecked. No measured shift was compared for Ga. No measured shift was compared for Tl.", "limits": "There is no silicon channel, gate metal or fixed charge, and the layer was put at the interface by hand. The potentials have no explicit long-range electrostatics. PET-MAD's energies favour large dipoles more than r²SCAN's do, so it probably exaggerates differences between layers. The slab's free faces can set its gap. The melt's height is fixed by an assumed volume for each oxide, which the added thickness mostly repeats.", "note": "This is one small glass. Its step scatters from glass to glass by 0.6 to 1.2 V, depending on the layer, so only the mean of many is a prediction. A state's shares are as the DFT code divides it among the atoms, and another division would give other shares.", "zero_of_the_shifts": "The blank only adds HfO₂ to HfO₂, which should shift nothing, yet its vacuum step lies 0.26 ± 0.05 V from that of the stack with no layer, for an unknown cause. So the zero of these shifts is unsure by about that much, and those from the blank were mostly more negative than the measured ones.", "threshold_shift_of_all_cells_V": {"mean": -0.435, "standard_error": 0.077, "cells": 125, "mean_from_the_stack_with_no_layer": -0.174}, "r2SCAN": {"vacuum_step_hafnia_less_silica_eV": -1.777, "slab_gap_eV": 4.236, "highest_filled_state_shares": {"Si": 0.0, "O": 0.8, "Hf": 0.03, "Ga": 0.01, "Tl": 0.16}, "lowest_empty_state_shares": {"Si": 0.0, "O": 0.4, "Hf": 0.59, "Ga": 0.0, "Tl": 0.01}, "threshold_shift_V": 0.384, "largest_force_left_eV_per_angstrom": 0.12, "dopants": {"Ga": {"effective_coordination_number": 3.85, "oxygen_bond_angstrom": 1.838, "share_of_its_oxygens_on_Si": 0.33, "share_of_its_oxygens_on_Hf": 0.67}, "Tl": {"effective_coordination_number": 5.01, "oxygen_bond_angstrom": 2.831, "share_of_its_oxygens_on_Si": 0.42, "share_of_its_oxygens_on_Hf": 0.67}}, "Si_O_Si_bridges": 44, "oxygens_on_one_Si": 8, "O_O_bonds": 0}, "structure_from_the_learned_potentials": {"cell_angstrom": [10.5, 10.5, 29.0], "elements": "Si O O O O O O O O O Si Si O Si O O O O O Si O O Si Si Si O O Si O O O O O Si Si Si Si O O O Si O Si O O Si O Si O O O O O O O Si Si O O Si O Si Si O O Si O O O O O Si Hf Hf O Hf Hf O O O Hf O Hf O O O O O O O O O O O Hf Hf O O O O O O O O O O O Hf O O O Hf O Hf Hf O Hf O O Hf O Hf Hf O O Hf O O Hf O O Hf Hf O Hf O O O Hf O Hf O O Hf Ga Tl O Ga O Ga Ga O Tl O Ga O O O O O Ga O", "tags": "010010000000111110100001100110100011110101010110101010110010011000011110111212122212222222211122112221121221121212111212122211122111212111121221111111111111111111", "positions_angstrom": [[1.001, 0.464, 6.33], [2.491, 9.918, 11.855], [0.733, 9.462, 5.703], [10.414, 1.648, 5.988], [1.663, 8.491, 14.613], [9.079, 9.995, 8.667], [3.467, 5.588, 7.542], [7.79, 6.24, 5.342], [2.524, 7.428, 5.716], [0.857, 7.606, 7.654], [3.625, 1.691, 6.793], [9.263, 5.832, 5.924], [8.942, 1.752, 12.53], [3.895, 0.192, 12.053], [6.56, 2.929, 12.244], [8.986, 4.307, 11.765], [8.125, 6.742, 11.312], [1.061, 4.887, 7.891], [0.737, 9.168, 10.012], [0.24, 6.236, 8.284], [2.949, 3.075, 7.28], [9.174, 3.035, 8.021], [0.988, 7.881, 6.052], [8.938, 5.518, 10.632], [3.039, 4.796, 11.108], [4.939, 6.402, 5.393], [7.831, 2.153, 5.963], [10.324, 1.088, 11.961], [10.298, 6.072, 9.889], [4.55, 7.909, 7.474], [5.168, 2.252, 9.947], [6.599, 3.22, 8.021], [0.977, 0.293, 7.935], [2.572, 4.368, 8.154], [8.112, 2.891, 11.762], [0.054, 10.418, 9.214], [1.672, 7.223, 13.63], [7.436, 9.097, 10.546], [10.41, 6.859, 5.332], [4.47, 10.296, 13.513], [3.802, 6.824, 6.508], [7.975, 2.381, 10.23], [9.294, 2.764, 6.398], [7.926, 4.892, 9.538], [5.089, 1.95, 6.126], [6.828, 7.667, 10.992], [2.712, 4.045, 9.712], [7.906, 3.385, 8.998], [1.068, 1.819, 12.57], [3.947, 0.714, 8.027], [4.017, 1.844, 12.166], [9.305, 6.053, 7.548], [10.424, 1.112, 10.312], [6.349, 5.993, 7.503], [2.058, 4.442, 12.308], [5.124, 2.823, 11.467], [7.565, 9.588, 8.997], [6.233, 4.165, 5.567], [1.12, 7.679, 12.167], [6.339, 5.727, 5.897], [6.504, 0.295, 8.772], [5.028, 0.758, 9.295], [1.07, 9.177, 11.599], [2.498, 0.951, 5.882], [7.126, 8.416, 7.978], [6.422, 2.822, 6.434], [9.533, 4.225, 5.672], [0.73, 6.008, 14.113], [5.834, 7.139, 9.81], [3.228, 6.379, 10.797], [4.633, 10.335, 10.606], [5.906, 7.376, 8.209], [1.513, 2.106, 19.658], [8.982, 3.541, 19.382], [0.629, 7.026, 19.513], [8.841, 7.098, 23.24], [4.025, 0.4, 18.43], [1.837, 8.353, 21.655], [0.491, 0.285, 16.048], [1.841, 0.378, 21.85], [3.59, 9.765, 22.139], [5.34, 8.353, 21.657], [6.987, 1.703, 16.781], [0.093, 5.949, 23.663], [3.59, 3.142, 23.61], [8.84, 5.626, 21.853], [0.09, 8.388, 23.612], [5.338, 3.102, 21.654], [7.086, 3.141, 23.609], [7.09, 8.391, 23.615], [3.591, 0.702, 23.664], [8.863, 8.292, 18.288], [3.571, 4.505, 19.959], [7.05, 9.472, 19.962], [3.59, 4.514, 22.139], [0.09, 9.763, 22.141], [8.196, 3.087, 17.562], [7.516, 10.33, 16.623], [0.091, 3.14, 23.608], [7.089, 0.701, 23.668], [1.841, 3.103, 21.654], [3.535, 0.732, 16.492], [10.058, 1.884, 19.457], [3.591, 5.951, 23.666], [5.116, 9.119, 18.005], [8.839, 8.353, 21.657], [5.342, 0.377, 21.849], [10.438, 5.17, 15.673], [8.928, 5.436, 18.347], [5.339, 5.628, 21.85], [0.703, 3.358, 15.16], [7.09, 9.764, 22.143], [1.95, 0.376, 18.672], [1.842, 7.098, 23.237], [5.198, 3.355, 19.387], [7.063, 4.024, 20.016], [1.691, 1.782, 16.298], [8.839, 0.377, 21.854], [3.657, 9.534, 20.029], [5.341, 1.849, 23.237], [3.25, 7.06, 19.314], [8.84, 1.849, 23.239], [5.34, 7.099, 23.239], [7.088, 5.952, 23.663], [3.705, 1.919, 19.709], [5.038, 7.876, 19.649], [1.086, 5.535, 17.331], [0.091, 0.701, 23.664], [1.841, 1.85, 23.237], [0.361, 4.323, 19.996], [0.04, 9.665, 20.077], [1.768, 8.789, 19.399], [7.089, 4.514, 22.139], [5.618, 4.255, 17.635], [0.091, 4.514, 22.138], [1.769, 8.506, 17.481], [6.874, 7.151, 16.209], [5.755, 1.572, 18.331], [7.23, 5.363, 17.225], [1.843, 5.628, 21.847], [7.04, 8.624, 17.476], [3.586, 8.392, 23.609], [8.839, 3.103, 21.655], [1.89, 5.442, 19.151], [4.229, 7.051, 12.11], [3.732, 7.322, 16.171], [10.378, 10.0, 12.35], [4.369, 1.155, 14.769], [8.478, 5.069, 15.615], [1.726, 3.163, 13.53], [8.828, 9.082, 19.892], [2.906, 2.3, 14.679], [8.341, 7.566, 14.17], [5.873, 7.683, 12.3], [0.69, 8.972, 16.064], [3.263, 6.818, 13.589], [5.912, 1.962, 15.221], [1.79, 3.005, 17.933], [4.567, 4.333, 11.531], [6.412, 6.851, 18.714], [10.062, 6.887, 18.002], [10.074, 7.408, 16.193]]}, "structure_after_r2SCAN": {"cell_angstrom": [10.5, 10.5, 29.0], "elements": "Si O O O O O O O O O Si Si O Si O O O O O Si O O Si Si Si O O Si O O O O O Si Si Si Si O O O Si O Si O O Si O Si O O O O O O O Si Si O O Si O Si Si O O Si O O O O O Si Hf Hf O Hf Hf O O O Hf O Hf O O O O O O O O O O O Hf Hf O O O O O O O O O O O Hf O O O Hf O Hf Hf O Hf O O Hf O Hf Hf O O Hf O O Hf O O Hf Hf O Hf O O O Hf O Hf O O Hf Ga Tl O Ga O Ga Ga O Tl O Ga O O O O O Ga O", "tags": "010010000000111110100001100110100011110101010110101010110010011000011110111212122212222222211122112221121221121212111212122211122111212111121221111111111111111111", "positions_angstrom": [[1.001, 0.464, 6.33], [2.529, 9.985, 11.906], [0.733, 9.462, 5.703], [10.414, 1.648, 5.988], [1.772, 8.579, 14.677], [9.079, 9.995, 8.667], [3.467, 5.588, 7.542], [7.79, 6.24, 5.342], [2.524, 7.428, 5.716], [0.857, 7.606, 7.654], [3.625, 1.691, 6.793], [9.263, 5.832, 5.924], [8.93, 1.754, 12.519], [3.935, 0.258, 12.078], [6.556, 2.948, 12.233], [8.991, 4.304, 11.756], [8.135, 6.741, 11.314], [1.061, 4.887, 7.891], [0.763, 9.206, 10.045], [0.24, 6.236, 8.284], [2.949, 3.075, 7.28], [9.174, 3.035, 8.021], [0.988, 7.881, 6.052], [8.945, 5.519, 10.629], [3.056, 4.834, 11.108], [4.939, 6.402, 5.393], [7.831, 2.153, 5.963], [10.342, 1.141, 11.97], [10.302, 6.081, 9.889], [4.55, 7.909, 7.474], [5.167, 2.276, 9.925], [6.599, 3.22, 8.021], [0.977, 0.293, 7.935], [2.572, 4.368, 8.154], [8.108, 2.896, 11.753], [0.056, 10.429, 9.224], [1.748, 7.316, 13.688], [7.444, 9.097, 10.545], [10.41, 6.859, 5.332], [4.549, 10.407, 13.537], [3.802, 6.824, 6.508], [7.967, 2.378, 10.226], [9.294, 2.764, 6.398], [7.931, 4.892, 9.538], [5.089, 1.95, 6.126], [6.842, 7.668, 10.996], [2.704, 4.076, 9.722], [7.906, 3.385, 8.998], [1.045, 1.925, 12.6], [3.947, 0.714, 8.027], [4.007, 1.91, 12.144], [9.305, 6.053, 7.548], [10.438, 1.135, 10.318], [6.349, 5.993, 7.503], [2.113, 4.49, 12.343], [5.128, 2.863, 11.438], [7.565, 9.588, 8.997], [6.233, 4.165, 5.567], [1.179, 7.751, 12.228], [6.339, 5.727, 5.897], [6.504, 0.295, 8.772], [5.032, 0.772, 9.295], [1.115, 9.237, 11.632], [2.498, 0.951, 5.882], [7.126, 8.416, 7.978], [6.422, 2.822, 6.434], [9.533, 4.225, 5.672], [0.81, 6.099, 14.181], [5.846, 7.138, 9.814], [3.236, 6.419, 10.813], [4.654, 10.373, 10.628], [5.906, 7.376, 8.209], [1.683, 2.231, 19.759], [9.126, 3.665, 19.486], [0.778, 7.156, 19.587], [8.983, 7.225, 23.342], [4.168, 0.516, 18.504], [1.979, 8.48, 21.757], [0.641, 0.396, 16.14], [1.983, 0.505, 21.952], [3.732, 9.892, 22.241], [5.482, 8.48, 21.759], [7.104, 1.846, 16.841], [0.235, 6.076, 23.765], [3.732, 3.269, 23.712], [8.982, 5.753, 21.956], [0.232, 8.515, 23.714], [5.48, 3.229, 21.756], [7.228, 3.268, 23.712], [7.232, 8.518, 23.717], [3.733, 0.829, 23.766], [9.011, 8.43, 18.374], [3.706, 4.608, 20.06], [7.196, 9.593, 20.062], [3.732, 4.64, 22.241], [0.232, 9.89, 22.244], [8.31, 3.206, 17.69], [7.627, 10.478, 16.727], [0.233, 3.267, 23.71], [7.231, 0.828, 23.77], [1.983, 3.23, 21.756], [3.66, 0.87, 16.572], [10.226, 2.027, 19.573], [3.733, 6.078, 23.768], [5.25, 9.238, 18.099], [8.981, 8.48, 21.759], [5.484, 0.504, 21.952], [10.556, 5.29, 15.772], [9.074, 5.565, 18.454], [5.481, 5.754, 21.953], [0.813, 3.465, 15.254], [7.232, 9.89, 22.246], [2.095, 0.5, 18.778], [1.984, 7.225, 23.339], [5.338, 3.462, 19.484], [7.2, 4.153, 20.116], [1.817, 1.909, 16.383], [8.981, 0.504, 21.957], [3.806, 9.662, 20.13], [5.483, 1.975, 23.34], [3.392, 7.178, 19.433], [8.982, 1.976, 23.341], [5.482, 7.225, 23.342], [7.23, 6.079, 23.766], [3.858, 2.021, 19.813], [5.172, 8.006, 19.751], [1.227, 5.649, 17.416], [0.233, 0.828, 23.766], [1.983, 1.977, 23.339], [0.506, 4.469, 20.099], [0.184, 9.78, 20.181], [1.915, 8.914, 19.486], [7.231, 4.641, 22.241], [5.735, 4.39, 17.741], [0.233, 4.641, 22.24], [1.942, 8.636, 17.564], [7.018, 7.291, 16.323], [5.882, 1.697, 18.394], [7.355, 5.503, 17.358], [1.985, 5.755, 21.949], [7.177, 8.768, 17.576], [3.728, 8.519, 23.711], [8.981, 3.23, 21.757], [2.032, 5.556, 19.236], [4.254, 7.069, 12.117], [3.844, 7.343, 16.236], [10.427, 10.062, 12.382], [4.46, 1.251, 14.816], [8.599, 5.186, 15.74], [1.771, 3.22, 13.574], [8.976, 9.198, 19.988], [2.979, 2.366, 14.703], [8.42, 7.64, 14.22], [5.898, 7.699, 12.31], [0.846, 9.085, 16.15], [3.33, 6.891, 13.628], [5.993, 2.067, 15.295], [1.95, 3.134, 18.031], [4.596, 4.38, 11.493], [6.562, 6.989, 18.828], [10.205, 7.014, 18.088], [10.227, 7.519, 16.281]]}, "run_times": ["melt and quench of 2 cells with the learned potential PET-MAD, 64 runs (162 atoms): 3,101 to 7,456 s each on 4 vCPUs (AMD EPYC, Intel Xeon).", "r²SCAN relaxation, 126 runs (162 atoms): 112 to 1,014 s each on 16 vCPUs (AMD EPYC, Intel Xeon).", "HSE06 single point, 4 runs (162 atoms): 435 to 557 s each on 16 vCPUs (AMD EPYC)."]}